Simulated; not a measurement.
{"formula": "La2RhIrGe2", "space_group": "Pmc2_1", "property": "optical response and colour of a metal", "method": {"name": "r²SCAN", "program": "dft", "known_error": "In our tests on 21 metals, its reflectance near 633 nm missed the measured one by 4 percentage points in the median, but by 19 to 28 in copper, TiN and AuAl₂, and in an earlier test by 38 in VN."}, "notes": ["The spectrum is that of independent particles, without local fields or spin–orbit coupling. The free electrons' damping isn't calculated, but taken as 0.1 eV. The transitions between bands are smeared by 0.1 eV, and their lifetimes, which would smooth peaks and dips, are left out.", "A reflectance is a flat surface's at normal incidence, and the colour is that of its mirror reflection in daylight. They and ε are means over polarisations. The film is free-standing and has that mean ε, and the sunlight is AM1.5G. The sphere is far smaller than the wavelength, and a value for a range is a mean over photon energy.", "r²SCAN misplaces the f levels of La, so the transitions from or to them are unreliable.", "The lowest plasmon is taken as the first energy at which ε₁ rises through zero with an ε₂ under 2, or under 5 if that zero is sharp. The strongest peak of energy loss can lie far higher. Over 8 eV ε₁ often grazes zero, so the plasmon can be many eV wide, and another zero could have counted. Its energy hasn't been tested against measurement."], "structure": {"cell": {"a": 4.58, "b": 7.372, "c": 7.378}, "sites": [["La", "2a", 0, 0.0637, 0], ["La", "2b", 0.5, 0.4429, 0.055], ["Rh", "2a", 0, 0.3404, 0.7173], ["Ir", "2b", 0.5, 0.1583, 0.3343], ["Ge", "2a", 0, 0.3338, 0.3545], ["Ge", "2b", 0.5, 0.1614, 0.7001]], "relaxed_in": "r²SCAN", "starting_structure": "a guess, made by putting other elements into another crystal's structure, and relaxing or resizing it with learned potentials"}, "values": {"unscreened_plasma_energy_of_free_electrons_eV": 3.0, "least_unscreened_plasma_energy_over_polarisations_eV": 2.75, "polarisation_of_plasmon_and_onset": "along a", "lowest_plasmon_eV": 14.46, "interband_onset_eV": null, "reflectance_percent": {"450 nm": 47, "550 nm": 46, "633 nm": 45, "650 nm": 46}, "permittivity_at_633_nm": {"ε1": 2.9, "ε2": 14}, "interband_ε2": {"0.5 eV": 59, "0.75 eV": 59, "1 eV": 48, "1.25 eV": 26, "1.5 eV": 15, "2 eV": 14, "3 eV": 11, "5 eV": 11}, "colour_CIELAB": {"L*": 73, "a*": 0, "b*": 0, "C*": 0}, "sunlight_absorbed_by_an_opaque_piece_percent": 45, "daylight_through_a_10_nm_film_percent": 29, "width_of_hyperbolic_range_eV": 0.0, "absorption_of_a_small_sphere_in_water_um2_per_um3": {"400 to 700 nm": 16, "700 to 1350 nm": 6.8}, "mean_interband_ε2_from_800_to_2500_nm": 41}, "ground_state": {"method": "r²SCAN", "program": "dft", "energy_above_hull_meV_per_atom": 49, "magnetic_order": "none"}, "notes_on_the_results": {"notes": ["The free electrons' plasma energy is 3.00 eV (3.3 along a, 2.7 along b and 2.9 along c). The plasmon is given for light polarised along a, where the crystal conducts best. That polarisation's ε₁ first rises through zero at 1.72 eV, but with an ε₂ of 14 that is too damped to count as a plasmon. The lowest zero that is sharp, or has little loss, is the plasmon at 14.46 eV.", "For light polarised along a, the ε₂ of the transitions between bands is already over 1 at 0.3 eV, the lowest energy that is looked at, so no onset is given. A clear window, in which it stays under 1 just above the plasmon, is looked for only where the plasmon lies under 5 eV.", "At 633 nm, depending on the polarisation, it reflects 42% along a, 47% along b and 46% along c, a contrast of 5 points.", "The absorption of a small sphere of it in water has no strong, clear peak between 0.5 and 5 eV, but rises to 44 μm² per μm³ by 5 eV. The sphere's plasmon needs ε₁ near −3.5 and a small ε₂.", "From 4.65 eV to 5.22 eV, ε₁ is negative for one polarisation and positive for another, and that is the widest of several such stretches. But to count as hyperbolic it has to be larger in size than ε₂ in both, and no such range is 0.05 eV wide. Within that stretch it comes nearest at 4.91 eV, where ε is 1.4 + 11i along a, −0.68 + 12i along b and −1.5 + 12i along c."]}, "run_times": {"this_property": ["r²SCAN single point with independent-particle optics (12 atoms, 240 k-points, 120-point k-mesh for the optics, 225 bands, k·p interpolation between the k-points): 4.5 min on 4 vCPUs (AMD EPYC)."]}}